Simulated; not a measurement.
{"formula": "SrMg8Ga4", "space_group": "I4/mmm", "property": "plasma frequency and Fermi velocity", "method": {"name": "r²SCAN", "program": "The DFT code and BoltzTraP2 26.3.1", "known_error": "In our tests on 28 metals, its plasma frequencies missed the measured ones by 13% in the median and were mostly too high, most of all in the magnets Fe and FeSn, at 1.7 and 2.6 times the measured."}, "notes": ["BoltzTraP2 interpolated the bands from 9247 irreducible k-points. The sums over the Fermi surface are at 300 K, without spin–orbit coupling. The plasma frequency is Drude's, unscreened. All electrons are taken to have one mean free path λ, which isn't calculated. Correlations that make electrons heavier are left out."], "values": {"plasma_frequency_eV": 5.57, "rms_fermi_velocity_1e5_m_per_s": 8.5, "resistivity_times_mean_free_path_1e-16_ohm_m2": 14.8, "lowest_plasma_frequency_eV": 4.45, "highest_plasma_frequency_eV": 7.32, "resistivity_times_mean_free_path_along_best_axis_1e-16_ohm_m2": 9.83, "resistivity_times_mean_free_path_along_worst_axis_1e-16_ohm_m2": 19.7}, "structure": {"cell": {"a": 9.833, "c": 5.737}, "sites": [["Sr", "2a", 0, 0, 0], ["Mg", "8i", 0.3508, 0, 0], ["Mg", "8j", 0.2814, 0.5, 0], ["Ga", "8f", 0.25, 0.25, 0.25]], "relaxed_in": "r²SCAN", "starting_structure": "a calculated one from the Alexandria database"}, "ground_state": {"method": "r²SCAN", "program": "dft", "energy_above_hull_meV_per_atom": 45, "magnetic_order": "none"}, "notes_on_the_results": {"notes": ["The plasma frequency is 4.45 eV in the ab plane and 7.32 along c, with a root mean square of 5.57. On their own k-mesh, these sums have 0.35 states per eV and atom at the Fermi level.", "The resistivity times λ is 19.7 × 10⁻¹⁶ Ω m² in the ab plane and 9.83 along c, with a harmonic mean of 14.8."]}, "run_times": {"this_property": ["r²SCAN single point with band energies (13 atoms, 160 k-points, bands at 36 k-points): 16 s on 4 vCPUs (AMD EPYC).", "r²SCAN single point with band energies, 17 runs (13 atoms, 160 k-points): from 7 s (bands at 84 k-points) to 60 s (bands at 1,850 k-points) on 16 vCPUs, summing to 8.9 min.", "BoltzTraP2, band interpolation and Boltzmann transport, 5 runs (13 atoms, 7 bands): from 8 s (36 irreducible k-points) to 21 s (1,269 irreducible k-points) on 4 vCPUs (AMD EPYC), summing to 60 s.", "BoltzTraP2, band interpolation and Boltzmann transport, 2 runs (13 atoms, 7 bands): 83 s (3,534 irreducible k-points) and 7.4 min (9,247 irreducible k-points) on 32 vCPUs (Intel Xeon).", "Together these used 7.1 vCPU-hours."]}}